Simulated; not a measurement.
{"film": "amorphous In–Ga–Zn oxide (In:Ga:Zn = 3:1:2)", "defect": "one H in an oxygen vacancy", "method": "Plane-wave PAW DFT in VASP 6.6.1, with the potentials In_d, Ga_d_GW, Zn, O and H, at 450 eV, in a periodic amorphous cell of about 72 metal atoms, made self-consistent at the one k-point (¼, ¼, ¼). Each run begins with a rough one in PBEsol, which in a charged cell gives a BRMIX warning, as it starts from neutral atoms. Every run is a single point at a structure that r²SCAN relaxed in our DFT code, in a cell that a learned potential had quenched. A defect's structure is a minimum from a search about one site. It needn't be the lowest there, nor its charge the stable one. The cell has one defect for about 100 O, and a uniform background cancels any charge. Its O are matched to the perfect film's by the least movement, which also names any vacant site, and a distance from the defect is from the nearest of that site and its H. r²SCAN and LAK are meta-GGAs, and HSE06 is a screened hybrid. A quadrupole coupling, as NMR sees it, is C_Q = eQV_zz/h, where V_zz is the largest principal value in size of the electric field gradient at the nucleus, with the atoms at rest and no spin. η is that tensor's asymmetry, from 0 to 1, and near 1 the sign of C_Q means little. Q is 2.85783 for ²H, −25.58 for ¹⁷O, 772 for ¹¹⁵In, 107 for ⁷¹Ga and 122 for ⁶⁷Zn, in mb (Pyykkö, Mol. Phys. 116, 1328, 2018), the last good to 8%. The cores are frozen, so their polarisation is left out. The atoms described are any H, any hydroxyl's O, the nearest metal to any H on metal and, where electrons are trapped, the nearby metal or pair of metals whose spheres gain most s electrons in r²SCAN. Beside an H, those must also match the metals that hold the electrons in our DFT code. If that leaves no O or no metal, the most changed one is added, which is that within 4 Å whose 1s level the defect moves most, up or down. In, Ga and Zn count as bonded to O within 2.65, 2.35 and 2.5 Å, and to H within 2.45, 2.2 and 2.25, and H to O within 1.3.", "film's_making": "The film is modelled by 7 cubic, periodic and stoichiometric cells of 168 atoms, with no surface and no hydrogen of their own. A learned potential cooled each from a melt, at 10 K/ps from 1,900 to 700 K, at no pressure. 1 more of this film's cells was dropped for beginning to crystallise. r²SCAN relaxed the cells to zero pressure, though a cube keeps a shear stress of about 1 GPa, and aged them: it put a vacancy (neutral, and +2) or a proton at each O, or a hydride beside each metal atom, relaxed, undid that and relaxed again, and kept any form that was over 0.04 eV lower with no O–O or metal–metal bond. A wider search can still find lower ones. A sputtered or ALD film isn't made so, and its structure may differ.", "known_errors": "Against PySCF's r²SCAN with all electrons in 11 small molecules, the gradients at In, Ga and Zn were on average 10 to 12% too small with the usual potentials, and 2 to 4% with semicore ones, which free the next s and p shells. With either they were about 4% too small at O, and 3% too large at H. In four cells of amorphous InGaZnO₄, semicore potentials raised In's by 10%, Ga's by 9% and Zn's by 4%. No value here is corrected for that. In five defects' cells with the usual potentials, a cutoff of 600 eV or four k-points moved an element's in r²SCAN by under 1% on average. No larger cell was tried, and no second code has repeated a film.", "lab_check": "Against seven measured couplings of Zn, Ga and O in crystalline oxides and hydroxides, r²SCAN's median miss was 20%, which misses our bar of 15%, LAK's 20% and HSE06's 18%. r²SCAN's were 20 to 26% too small at three Ga, 43% at the one Zn, and up to 17% too large at three O. With semicore potentials, which we tried afterwards, its median miss was 18%. We found none at In or H, or in a film.", "series": "Quadrupole couplings: single H atoms in oxygen vacancies in amorphous In–Ga–Zn oxide (In:Ga:Zn = 3:1:2)", "cell": {"name": "cell 2, site 145", "atoms_with_no_defect": "In36 Ga12 Zn24 O96", "side_Å": 12.87, "film's_density_g/cm³": 6.19}, "charge": "−1", "hydrogen_is": "H on metal", "metals_about_the_vacant_site_in_the_perfect_film": "In2Ga", "atoms_within_4_Å_of_the_defect_or_described_below,_by_their_numbers_in_this_cell,_xyz_in_Å": "the vacant site: -0.03 0.13 0.30; H 167: 0.00 0.00 0.00; In 9: -0.60 -1.50 -0.71; In 2: 1.30 0.22 2.14; O 133: 0.52 2.11 1.40; Ga 46: -0.35 2.40 -0.31; O 99: -0.78 0.07 2.57; Ga 45: -1.14 1.89 2.44; O 81: 1.32 -2.23 -1.48; O 93: -0.51 -0.50 -2.90; O 73: -2.00 2.39 0.84; O 141: 2.99 -0.06 0.74; O 149: 1.43 2.54 -1.09; O 101: -1.46 2.13 -1.79; O 158: -0.65 -3.07 0.81; O 146: -2.53 -1.32 -1.58; Zn 68: 1.40 -0.55 -3.07; Zn 57: 3.11 1.51 -0.57; Ga 43: -0.70 1.30 -3.24; O 127: 1.61 -1.73 2.87; O 134: 2.91 0.22 -2.11; In 13: 3.20 -1.49 -0.95; In 11: -0.93 2.32 4.99", "about_this_form": ["Its H is bonded as at charge +1, and metals nearby trap the two further electrons. Except in Ga-rich films with no In, such forms nearly always lie over their site's form at +1 in HSE06, even with the Fermi level at the conduction edge."], "nuclei": [{"nucleus": "²H of atom 167", "is": "an H on metal", "neighbours_(and_how_many_O_each_metal_has)": "In at 1.77 Å (4 O); nearest O at 2.59 and 2.68 Å", "C_Q_MHz": {"r²SCAN": 0.057, "LAK": 0.059, "HSE06": 0.057}, "η": {"r²SCAN": 0.2, "LAK": 0.2, "HSE06": 0.22}}, {"nucleus": "¹⁷O of atom 99", "is": "the most changed O within 4 Å", "neighbours_(and_how_many_O_each_metal_has)": "Ga at 1.86 Å (3 O), Zn at 1.89 Å (4 O), In at 2.12 Å (5 O)", "from_the_defect_Å": 2.38, "in_the_perfect_film": "Ga at 1.88 Å (5 O), Zn at 1.96 Å (4 O), In at 2.25 Å (6 O), In at 2.27 Å (6 O)", "moved_from_there_Å": 1.12, "in_the_perfect_film_in_r²SCAN": {"C_Q_MHz": 2.11, "η": 0.92}, "C_Q_MHz": {"r²SCAN": 4.15, "LAK": 3.83, "HSE06": 4.37}, "η": {"r²SCAN": 0.22, "LAK": 0.24, "HSE06": 0.21}}, {"nucleus": "¹¹⁵In of atom 9", "is": "the nearest metal to an H on metal", "neighbours": "O at 2.13, 2.18, 2.19 and 2.41 Å; H at 1.77 Å; nearest metal Zn at 3.23 Å", "from_the_defect_Å": 1.77, "in_the_perfect_film": "O at 2.04, 2.13, 2.17, 2.19 and 2.33 Å; nearest metal Zn at 3.21 Å", "moved_from_there_Å": 0.05, "in_the_perfect_film_in_r²SCAN": {"C_Q_MHz": -110, "η": 0.94}, "C_Q_MHz": {"r²SCAN": 207, "LAK": 204, "HSE06": 215}, "η": {"r²SCAN": 0.96, "LAK": 0.96, "HSE06": 0.95}}, {"nucleus": "¹¹⁵In of atom 11", "is": "a metal with a share of the trapped electrons", "neighbours": "O at 2.13, 2.17 and 2.30 Å; nearest metal Ga at 2.59 Å", "from_the_defect_Å": 5.25, "in_the_perfect_film": "O at 2.10, 2.13, 2.26, 2.27, 2.38 and 2.45 Å; nearest metal Ga at 2.90 Å", "moved_from_there_Å": 0.49, "s_electrons_gained_in_r²SCAN": 0.26, "in_the_perfect_film_in_r²SCAN": {"C_Q_MHz": -245, "η": 0.37}, "C_Q_MHz": {"r²SCAN": -406, "LAK": -419, "HSE06": -432}, "η": {"r²SCAN": 0.61, "LAK": 0.58, "HSE06": 0.59}}, {"nucleus": "⁷¹Ga of atom 45", "is": "a metal with a share of the trapped electrons", "neighbours": "O at 1.86, 1.88 and 1.97 Å; nearest metal In at 2.59 Å", "from_the_defect_Å": 2.98, "in_the_perfect_film": "O at 1.86, 1.88, 1.90, 1.95 and 2.28 Å; nearest metal Ga at 2.86 Å", "moved_from_there_Å": 0.42, "s_electrons_gained_in_r²SCAN": 0.06, "in_the_perfect_film_in_r²SCAN": {"C_Q_MHz": -17.0, "η": 0.45}, "C_Q_MHz": {"r²SCAN": 16.5, "LAK": 17.3, "HSE06": 17.1}, "η": {"r²SCAN": 0.98, "LAK": 0.96, "HSE06": 0.93}}], "other_atoms_within_4_Å": {"columns": "the atom (and its neighbours), its distance from the defect in Å, C_Q in MHz in the perfect film in r²SCAN, the same here in r²SCAN, LAK and HSE06, and η here in r²SCAN", "rows": ["In 2 (5 O, was 6 O) 2.26 -143 319 316 337 0.26", "O 133 (InGa2, was InGa3) 2.33 1.69 2.72 2.56 2.77 0.74", "Ga 46 (5 O) 2.38 12.5 21.0 21.4 21.8 0.69", "O 81 (In3Zn) 2.99 4.10 4.01 3.73 4.23 0.32", "O 93 (In2GaZn) 2.99 3.27 3.35 3.18 3.47 0.57", "O 73 (Ga2Zn2) 3.05 -3.34 -2.44 -2.30 -2.53 0.52", "O 141 (In3Zn) 3.06 -2.75 -2.45 -2.29 -2.65 0.44", "O 149 (InGa2Zn) 3.11 -3.20 -2.65 -2.52 -2.75 0.47", "O 101 (Ga2Zn) 3.14 5.50 5.51 5.20 5.69 0.12", "O 158 (In2Ga) 3.24 6.77 6.47 6.06 6.71 0.23", "O 146 (In2Zn2) 3.26 -3.25 -3.23 -3.04 -3.38 0.85", "Zn 68 (5 O) 3.42 25.9 27.8 28.4 28.5 0.64", "Zn 57 (5 O) 3.50 22.2 18.1 18.5 18.2 0.54", "Ga 43 (4 O) 3.56 21.4 22.3 22.4 23.1 0.28", "O 127 (In3) 3.57 5.97 5.80 5.31 6.12 0.32", "O 134 (InZn3) 3.60 3.26 3.03 2.87 3.11 0.59", "In 13 (5 O) 3.66 -321 -344 -340 -368 0.49"]}, "run_times": ["r²SCAN ground state, with core levels and field gradients, in VASP, 2 runs (168 atoms): 549 to 1,097 s each on 16 vCPUs (AMD EPYC).", "LAK ground state, with core levels and field gradients, in VASP (168 atoms): 759 s on 16 vCPUs (Intel Xeon).", "HSE06 ground state, with core levels and field gradients, in VASP (168 atoms): 3,993 s on 16 vCPUs (AMD EPYC)."]}